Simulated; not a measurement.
{"formula": "Mg2Pd4AuTe", "space_group": "R-3m", "property": "relaxed structure and formation energy", "method": {"name": "r²SCAN", "program": "dft", "known_error": "On alloys and other crystals with few anions or none in our tests, it missed measured formation enthalpies by 0.05 eV per atom and volumes by 1.5% on average. Its competing phases and elements may have used any of our builds. Put on one zero, their energies agreed within 0.13 meV per atom in nine of ten, but about one magnetic run in fifty ended in another state."}, "notes": ["A learned potential took the relaxation's first steps, and DFT finished it. No distortion of lower symmetry was looked for, except any that an order of spins or orbitals brings, so the crystal may be unstable against one.", "The values with spin–orbit coupling rest on a further run, with no atom moved. All the others leave it out.", "The hull is built from a list of measured and predicted phases of these elements, in the same method. Most of those were relaxed by a learned potential and then loosely by DFT, which in a few left the potential's cell as it was.", "In our tests the cohesive energies of 22 transition metals missed by 0.4 eV per atom on average, and a compound carries its elements' errors in proportion.", "The states at the Fermi level are averaged over about 0.1 eV.", "A label such as Pd1 counts that element's sites, in the structure's order.", "Our list of phases has no other structure of this formula, so none was compared."], "caution": "Some of these results are doubtful; see the notes after them.", "structure": {"cell": {"a": 4.553, "c": 22.343}, "sites": [["Mg", "6c", 0, 0, 0.2582], ["Pd", "6c", 0, 0, 0.128], ["Pd", "6c", 0, 0, 0.3771], ["Au", "3a", 0, 0, 0], ["Te", "3b", 0, 0, 0.5]], "relaxed_in": "r²SCAN", "before_relaxation": {"source": "a calculated one from the Alexandria database", "space_group": "R-3m", "cell": {"a": 4.585, "c": 22.618}, "sites": [["Mg", "6c", 0, 0, 0.2596], ["Pd", "6c", 0, 0, 0.1292], ["Pd", "6c", 0, 0, 0.3781], ["Au", "3a", 0, 0, 0], ["Te", "3b", 0, 0, 0.5]]}}, "values": {"formation_energy_eV_per_atom": -0.504, "energy_above_hull_meV_per_atom": 89, "cohesive_energy_eV_per_atom": 3.69, "band_gap_eV": 0.0, "states_at_fermi_level_per_eV_per_atom": 0.29, "unenhanced_sommerfeld_coefficient_mJ_per_K2_per_mol_of_atoms": 0.68, "density_g_per_cm3": 9.92, "volume_Å3_per_atom": 16.71, "magnetic_order": "none", "formation_energy_with_spin_orbit_eV_per_atom": -0.497, "band_gap_with_spin_orbit_eV": 0.0, "states_at_fermi_level_with_spin_orbit_per_eV_per_atom": 0.29, "dimensions_of_bonding": 3, "is_polar": false, "nearest_neighbours_Å": {"Mg–Pd": 2.66, "Pd–Te": 2.75, "Pd–Au": 2.8}, "neighbours": {"Mg": "8 Pd at 2.66 to 2.91 Å and 3 Au at 3.12 Å", "Pd1": "3 Te at 2.77 Å, 1 Au at 2.86 Å, 4 Mg (3 at 2.88 and 1 at 2.91 Å) and 6 Pd (3 at 3.15 and 3 at 3.23 Å)", "Pd2": "4 Mg (1 at 2.66 and 3 at 2.72 Å), 1 Te at 2.75 Å, 3 Au at 2.80 Å and 6 Pd (3 at 3.23 and 3 at 3.28 Å)", "Au": "8 Pd (6 at 2.80 and 2 at 2.86 Å) and 6 Mg at 3.12 Å", "Te": "8 Pd (2 at 2.75 and 6 at 2.77 Å) [TePd₈ cube]"}, "lowest_mixture_of_other_formulas": [{"formula": "MgPd2Au", "space_group": "P4/mmm", "share_of_atoms": 0.5, "formation_energy_eV_per_atom": -0.541, "structure_is_from": "OQMD"}, {"formula": "MgPd5Te", "space_group": "P4/mmm", "share_of_atoms": 0.35, "formation_energy_eV_per_atom": -0.465, "structure_is_from": "OQMD"}, {"formula": "MgTe", "space_group": "P6_3mc", "share_of_atoms": 0.15, "formation_energy_eV_per_atom": -1.061, "structure_is_from": "the Materials Project"}], "energy_above_that_mixture_meV_per_atom": 89}, "notes_on_the_results": {"notes": ["In a separate calculation of its elastic constants at 0 K, a strain lowered the structure's energy, so it came out mechanically unstable. These values are for it undistorted.", "Through its 3 Te, Pd1 shares edges with 3 Pd, and corners with 15 Pd (Pd–Te–Pd 72 to 180°). Through its 1 Te, Pd2 shares corners with 7 Pd (Pd–Te–Pd 72 to 180°). That count leaves out Mg and Au.", "The formation energy is relative to hcp Mg, fcc Pd (ferromagnetic in r²SCAN, unlike the real metal; the moments lower that metal by about 10 meV per Pd atom), fcc Au and trigonal Te.", "No lower state came from starting with parallel spins."]}, "run_times": {"relaxation_and_ground_state": ["The learned potential PET-MAD, first guess at the structure, which DFT may not use (8 atoms): 17 s on 4 vCPUs (AMD EPYC).", "r²SCAN single point, 5 runs (8 atoms): from 7 s (64 k-points, spin-polarised) to 16 s (864 k-points) on 4 vCPUs (AMD EPYC), summing to 50 s.", "r²SCAN relaxation (8 atoms, 256 k-points, 6 steps): 17 s on 4 vCPUs (AMD EPYC).", "r²SCAN single point with band energies (8 atoms, 392 k-points, bands at 180 k-points): 8 s on 16 vCPUs (AMD EPYC).", "r²SCAN single point with density of states (8 atoms, 196 k-points, 1,568-point k-mesh for the density of states): 20 s on 4 vCPUs (AMD EPYC).", "r²SCAN+SOC single point with density of states (8 atoms, 196 k-points, 1,568-point k-mesh for the density of states): 25 s on 16 vCPUs (AMD EPYC).", "Together these used 16 vCPU-minutes."]}}